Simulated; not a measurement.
{"defect": "a dangling bond on As, backed by two Ga and one Al", "passivant": "NH₂", "place": "1.0 Å into the GaAs from interface 2, the lower As-terminated (001) face of GaAs under Al₂O₃", "stack": "Al₂O₃ on As-terminated GaAs(001)", "series": ["one dangling bond's passivants (at H107, a dangling bond on As, backed by two Ga and one Al) in a stack of Al₂O₃ on As-terminated GaAs(001), by the passivant", "NH₂ on the dangling bonds in a stack of Al₂O₃ on As-terminated GaAs(001)"], "model": "The clean cell has 242 atoms and is 11.3 × 11.3 Å in the plane. It repeats 19 Å of GaAs and 12 Å of amorphous Al₂O₃, with no vacuum. The cell is a periodic stack of 19 Å of GaAs(001), at its own r²SCAN lattice in the plane, and 12 Å of amorphous Al₂O₃, of about 3.1 g/cm³. The channel's two faces have 12 As–Al and 4 As–H bonds, and 4 As–As between their own atoms. The film has just enough oxygen to close every shell. The learned potentials NEP89 and PET-MAD melted the film and cooled it over about 110 ps, with restraints that kept the faces' chosen bonds, the layers and a small dipole, and kept it from crystallising. It was chosen from several such quenches for a clean gap and a weak field in the channel, in r²SCAN. r²SCAN made and undid 24 defects in it, to let it settle, and relaxed its atoms and its period. A real interface has many local structures, and this is only one model. Its faces' As was allowed to bond to the film's metal but not to O, which sets a large dipole. Eight As atoms there are threefold. In HSE06 the film's bands, and probably its defects' levels with them, lie 1.0 eV lower against the channel than on a cation-terminated (001) face, and the barrier for electrons is 0.4 eV in place of 1.4. Measured barriers are nearer the latter.", "method": "Plane-wave PAW DFT in our DFT code, with waves that fade out about a cutoff of 510 eV and end at 561, the one k-point (¼, ¼, ¼) and 0.01 eV of Gaussian smearing. The meta-GGA r²SCAN and the screened hybrid HSE06 each relaxed all the atoms, at a fixed lattice. The learned potential PET-MAD, which knows no charge, relaxed 10 starts of the bare defect and 60 with the passivant, and proposed their forms. Rough neutral single points, and then the relaxed states' orbitals, suggested which charges could be stable with the Fermi level between about -1.6 and 1.8 eV on HSE06's scale below. No charge past ±4 was tried, nor past ±2 in a cell that differs from the clean one only by an O atom or an added H. r²SCAN relaxed the likeliest forms, and any that were built by rule, with the charge +1, 0 or −1 when bare and +2, +1 or 0 with the passivant. In each charge that the passivated one held, it also relaxed any new form among the lowest two that another learned potential found from those forms and 32 or more distortions. For the passivated defect that search had two rounds, whose starts and forms are counted together, repeats included. The second had more and other distortions, and handed up to twice as many forms to r²SCAN. HSE06 relaxed the lowest of them, and further starts. Each charge's lowest state was then solved again with a free spin and a search for lower electronic states. A charge counts only if it stays at the defect, and its periodic images are removed by this study's own solution of Komsa and Pasquarello's model for layered dielectrics. The single points are only of the charges that HSE06 holds. So small a cell can't show a shallow level. A layer's band edges are calculated apart, in the same functional on a k-mesh, and lined up by the potential at its inner atoms. They are the bulk material's, and lack a thin layer's confinement, though a monolayer's are those of the lone sheet. A crystal's have r²SCAN's shift from spin–orbit coupling, which nothing else has, and a glass's lie in the tails of its bands. No energy has vibrations or temperature.", "known_errors": "Against 10 measured activation energies of H₂'s reaction with dangling bonds and of the H's loss, with zero-point terms, HSE06 was 0.35 eV off on average (16% of their size). That missed our marks, but beat predicting no change between like cases. The others' mean misses were: HISS 0.36 eV (17%), r²SCAN 0.39 eV (18%). At the Si and Ge of a channel, its barriers counted from H₂ in the gas were on average 0.33 eV too low (21%), and its energies to free an H atom 0.48 eV too high (18%). Some of the measured barriers count from H₂ dissolved in the oxide, which could move that first error by 0.1 eV (6%) either way. Those are all in Si, SiGe, SiC or SiO₂, and no other material's, passivant's or step's energy was checked. r²SCAN's anharmonic X–H stretches were on average 2.6% from 12 measured ones, some of them on free surfaces. That failed our check, as it did no better between like cases than predicting no change. Against 10 measured levels of dangling bonds at Si and SiC under SiO₂, HSE06 was 0.58 eV off on average (28% of the gap). That failed our check, as it did no better between like cases than predicting no change. On Si its +1/0 levels were on average 0.31 eV too low (28%), and its 0/−1 levels 0.13 eV too high (12%). On SiC those of a C adatom over a second-layer C, which may not be the measured centre, were 2.01 eV too high (62%). Against 46 measured levels of main-group defects in bulk crystals, placed in the middle of such stacks' channels, HSE06 gave a value for 43, and was 0.13 eV off on average (7% of the gap). That missed our marks, but beat predicting no change between like cases. Against 24 measured levels of transition metals placed likewise, HSE06 was 0.18 eV off on average (13% of the gap). That passed our check. Against 9 measured levels in insulators, which are less surely assigned, HSE06 gave a value for 7, and was 0.54 eV off on average (8% of the insulator's calculated gap), mostly too low. That missed our marks, but beat predicting no change between like cases. Against 36 measured valence offsets at insulators, HSE06 was 0.73 eV off on average (36% of their size), mostly too low. That missed our marks, but beat predicting no change between like cases. HSE06's isotropic hyperfine couplings were a median of 22% from 9 measured ones. That missed our marks, but beat predicting no change between like cases. This stack's HSE06 barrier for holes from GaAs into amorphous Al₂O₃, as a mean over its interfaces, is 1.01 eV (36%) over the median of 3 laboratories' measurements, which span 0.7 eV. This stack's HSE06 barrier for electrons from the valence edge of GaAs into amorphous Al₂O₃, as a mean over its interfaces, is 1.87 eV (54%) under the median of 2 laboratories' measurements. A 4×4 k-mesh moved r²SCAN's formation energies of seven defects by up to 0.03 eV (about 1%) in a stack on Si that is 12 Å wide, and a Si vacancy's by 0.18 eV (about 5%) in one of 11 Å. The search for forms had one round unless the method says two, and it can miss a lower one, above all in a glass. After one round, a harder search put some charge over 0.1 eV lower in r²SCAN in 18 of 70 random defects, by 0.55 eV on average (19% of those formation energies) and up to 1.3. After two, a third round did so in 8 of 50 others, by 0.47 eV on average (23% of those formation energies) and up to 1.0. A state with fewer than two unpaired electrons had our DFT code's light search for lower electronic states, and its standard one lowered none of 180 such states. In 139 defects, VASP's r²SCAN levels on the same structures differed by 0.02 eV on average (0.8% of the first layer's HSE06 gap). In 73 cases drawn at random, a wider search from another seed found a passivated form over 0.1 eV lower in r²SCAN for 21, by up to 3.44 eV (74% of its binding energy). In 69 cases, VASP's r²SCAN binding energy on the same structures differed by 0.03 eV on average (0.5%).", "notes": ["The stack was built round an H atom at this site, so a larger passivant may have less room than one that was there as the insulator grew.", "In each charge the search preferred forms in which the passivant stays as a cap on that atom. One with other bonds can be lower.", "In HSE06 the passivant isn't only a cap, as it also bonds to other atoms: in charge +2 and +1, Ga11; in charge 0, Al184. Such a charge's energies aren't those of one bond.", "With the passivant: In HSE06 these atoms have left their sites in the clean stack, by up to 1.6 Å: in charge +2 and +1, As3. The energies and levels of such a charge include that rearrangement.", "With the passivant: At a level outside the gap of GaAs, one of the two charges would in time give its carrier to those bands. It stays at the defect here, since this thin cell's gap is wider or its own atoms hold it."], "conventions": "Edges, levels and orbitals count from each functional's own valence edge of GaAs, where that layer comes nearest to the bare defect. A built-in field makes that edge vary with depth, which moves any energy that changes the charge. A binding energy is what it takes to remove the passivant, and a reaction energy is negative where passivation gives energy off. An energy at an edge or at mid-gap has the Fermi level there in GaAs, and each defect in its lowest held charge. Atoms keep their numbers in the clean stack, added ones follow those, and z runs across the layers. Each near atom is at its periodic image nearest the defect, so a bond may cross the cell's edge. An IAO charge is an atom's charge in our DFT code's intrinsic atomic orbitals.", "band_edges_eV": {"HSE06": {"GaAs": {"valence": 0.0, "conduction": 1.25}, "amorphous Al₂O₃": {"valence": -3.64, "conduction": 1.79}}, "HISS": {"GaAs": {"valence": 0.0, "conduction": 1.62}, "amorphous Al₂O₃": {"valence": -4.22, "conduction": 2.29}}, "TASK": {"GaAs": {"valence": 0.0, "conduction": 1.56}, "amorphous Al₂O₃": {"valence": -3.36, "conduction": 2.76}}, "r²SCAN": {"GaAs": {"valence": 0.0, "conduction": 0.85}, "amorphous Al₂O₃": {"valence": -3.06, "conduction": 1.32}}, "G₀W₀ from HSE06, in the bulk crystal, on HSE06's scale, with no like correction to the defect's levels": {"known_error": "G₀W₀'s edges aren't shown to be better than the hybrids'. It has no vertex terms or vibrations, its gap of Si is 1.41 eV, or 26% over the 1.12 measured at room temperature, and a start from r²SCAN made seven crystals' gaps 6 to 15% narrower.", "GaAs": {"valence": -0.58, "conduction": 0.91}}}, "binding_energy_eV": {"against a free NH₂ radical": {"with both in charge +1": {"HISS": 0.18, "r²SCAN": 0.37}, "at the valence edge": {"HSE06": 1.71, "HISS": 1.68, "r²SCAN": 2.15}, "at mid-gap": {"HSE06": 2.33, "HISS": 2.49, "r²SCAN": 2.57}, "at the conduction edge": {"HSE06": 2.63, "HISS": 2.58, "r²SCAN": 2.87}}}, "reaction_energy_at_mid-gap_eV": {"exchanging atoms with N₂ molecules and H₂ molecules": {"HSE06": -0.85, "HISS": -1.13, "r²SCAN": -1.09}, "from NH₃, giving off 1/2 H₂": {"HSE06": 0.26, "HISS": 0.09, "r²SCAN": -0.1}}, "effect on the gap of GaAs": {"bare, it has a deep level in the gap; with the passivant, it is neutral across the gap": ["HSE06", "HISS", "TASK", "r²SCAN"]}, "lowest_held_charges_as_the_Fermi_level_rises_through_that_gap": {"bare": {"HSE06": ["+1", "−1"], "HISS": ["+1", "−1"], "TASK": ["+1", "−1"], "r²SCAN": ["+1", "−1"]}, "passivated": {"HSE06": ["0"], "HISS": ["0"], "TASK": ["0"], "r²SCAN": ["0"]}}, "charge_transition_levels_eV": {"bare": {"+1/−1": {"HSE06": 1.09, "HISS": 1.26, "TASK": 0.89, "r²SCAN": 0.79}}, "passivated": {"+2/+1, which are never the lowest together in HSE06": {"HSE06": 0.05}, "+2/0": {"HSE06": -0.76, "HISS": -0.68, "TASK": -0.92}, "+1/0, which are never the lowest together in HSE06": {"HSE06": -1.57, "HISS": -1.5, "TASK": -1.7, "r²SCAN": -1.78}}}, "agreement_of_the_functionals": {"spread_of_the_binding_energy_at_mid-gap": "0.24 eV, or 10% of HSE06's binding energy", "all_give_the_reaction_with_the_elements_one_sign": true}, "bare_at_mid-gap_in_HSE06": [{"charge": "+1", "net_spin_moment_mu_B": 0, "atoms": [{"atom": "As3", "bonds_angstrom": {"As6": 2.483, "Ga11": 2.491, "Ga12": 2.519, "Al184": 2.774}, "bond_angles_degrees": [92.9, 99.7, 102.8, 107.6, 117.2, 132.5], "iao_charge": -0.08}], "new_bonds_angstrom": {"As3–As6": 2.48}, "largest_move_of_a_host_atom_angstrom": {"within 5 Å": 1.23, "beyond": 0.12}, "included_correction_for_periodic_images_eV": 0.04}], "passivated_in_HSE06": [{"charge": "+2", "net_spin_moment_mu_B": 0, "atoms": [{"atom": "N243", "bonds_angstrom": {"H245": 1.015, "H244": 1.024, "As3": 1.963, "Ga11": 2.023}, "bond_angles_degrees": [99.7, 108.7, 110.5, 111.2, 112.3, 114.2], "iao_charge": -0.7}, {"atom": "H244", "bonds_angstrom": {"N243": 1.024}, "iao_charge": 0.32}, {"atom": "H245", "bonds_angstrom": {"N243": 1.015}, "iao_charge": 0.31}, {"atom": "As3", "bonds_angstrom": {"N243": 1.963, "Ga12": 2.475, "As19": 2.48}, "bond_angles_degrees": [92.8, 102.0, 102.3], "iao_charge": 0.24}, {"atom": "Ga11", "bonds_angstrom": {"N243": 2.023, "As24": 2.398, "As8": 2.461, "As19": 2.473}, "bond_angles_degrees": [91.6, 100.5, 100.7, 106.7, 114.9, 133.8], "iao_charge": 0.3, "iao_charge_in_the_clean_stack": 0.1}, {"atom": "Al184", "bonds_angstrom": {"O181": 1.823, "O196": 1.83, "O215": 1.833, "O125": 1.855, "O208": 1.893}, "iao_charge": 1.31, "iao_charge_in_the_clean_stack": 1.18}, {"atom": "As19", "bonds_angstrom": {"Ga10": 2.458, "Ga11": 2.473, "As3": 2.48, "Ga28": 2.481}, "bond_angles_degrees": [75.9, 98.6, 106.8, 113.1, 119.2, 126.6], "iao_charge": -0.05, "iao_charge_in_the_clean_stack": -0.09}, {"atom": "Ga25", "bonds_angstrom": {"As33": 2.382, "As40": 2.394, "As22": 2.402}, "bond_angles_degrees": [114.7, 117.2, 122.0], "iao_charge": 0.22, "iao_charge_in_the_clean_stack": 0.08}], "new_bonds_angstrom": {"As3–As19": 2.48, "As3–N243": 1.96, "Ga11–N243": 2.02, "N243–H244": 1.02, "N243–H245": 1.02}, "broken_bonds_angstrom": {"As3–Ga11": 3.05, "As3–Al184": 3.94, "As19–Ga25": 3.93}, "largest_move_of_a_host_atom_angstrom": {"within 5 Å": 1.6, "beyond": 0.55}, "included_correction_for_periodic_images_eV": 0.1}, {"charge": "+1", "net_spin_moment_mu_B": 1, "atoms": [{"atom": "N243", "bonds_angstrom": {"H245": 1.015, "H244": 1.026, "As3": 1.933, "Ga11": 2.044}, "bond_angles_degrees": [101.9, 107.7, 108.7, 111.3, 112.0, 114.9], "iao_charge": -0.69}, {"atom": "H244", "bonds_angstrom": {"N243": 1.026}, "iao_charge": 0.32}, {"atom": "H245", "bonds_angstrom": {"N243": 1.015}, "iao_charge": 0.31}, {"atom": "As3", "bonds_angstrom": {"N243": 1.933, "Ga12": 2.449}, "bond_angles_degrees": [102.0], "iao_charge": 0.2}, {"atom": "Ga11", "bonds_angstrom": {"N243": 2.044, "As24": 2.407, "As19": 2.463, "As8": 2.494}, "bond_angles_degrees": [96.1, 97.7, 103.0, 114.8, 117.4, 127.5], "iao_charge": 0.27, "iao_charge_in_the_clean_stack": 0.1}, {"atom": "Al184", "bonds_angstrom": {"O181": 1.824, "O196": 1.828, "O215": 1.835, "O125": 1.851, "O208": 1.888}, "iao_charge": 1.3, "iao_charge_in_the_clean_stack": 1.18}], "new_bonds_angstrom": {"As3–N243": 1.93, "Ga11–N243": 2.04, "N243–H244": 1.03, "N243–H245": 1.02}, "broken_bonds_angstrom": {"As3–Ga11": 3.09, "As3–Al184": 3.73}, "largest_move_of_a_host_atom_angstrom": {"within 5 Å": 1.49, "beyond": 0.16}, "hirshfeld_spins": {"As3": 0.62}, "hyperfine_couplings_MHz": [{"atom": "As3", "isotope": "As-75", "isotropic": 21.4, "principal_values": [-224.3, -208.0, 496.5]}, {"atom": "As19", "isotope": "As-75", "isotropic": 83.5, "principal_values": [76.2, 78.3, 96.0]}, {"atom": "Ga25", "isotope": "Ga-69", "isotropic": 56.9, "principal_values": [49.7, 50.0, 71.1]}, {"atom": "O125", "isotope": "O-17", "isotropic": -22.6, "principal_values": [-33.4, -17.2, -17.1]}], "localised_orbitals": [{"eV": 0.61, "spin": "down", "filling": 0.0, "share_on_the_near_atoms": 0.74, "largest_shares": {"As3": 0.49}}], "included_correction_for_periodic_images_eV": 0.05}, {"charge": "0", "net_spin_moment_mu_B": 0, "atoms": [{"atom": "N243", "bonds_angstrom": {"H245": 1.016, "H244": 1.024, "As3": 1.945, "Al184": 1.974}, "bond_angles_degrees": [103.8, 105.3, 106.6, 111.1, 112.2, 116.6], "iao_charge": -0.73}, {"atom": "H244", "bonds_angstrom": {"N243": 1.024}, "iao_charge": 0.31}, {"atom": "H245", "bonds_angstrom": {"N243": 1.016}, "iao_charge": 0.3}, {"atom": "As3", "bonds_angstrom": {"N243": 1.945, "Ga11": 2.439, "Ga12": 2.462}, "bond_angles_degrees": [95.2, 100.6, 103.7], "iao_charge": 0.12}, {"atom": "Al184", "bonds_angstrom": {"O196": 1.862, "O125": 1.883, "O215": 1.897, "O208": 1.918, "O181": 1.945, "N243": 1.974}, "iao_charge": 1.23, "iao_charge_in_the_clean_stack": 1.18}], "new_bonds_angstrom": {"As3–N243": 1.94, "Al184–N243": 1.97, "N243–H244": 1.02, "N243–H245": 1.02}, "broken_bonds_angstrom": {"As3–Al184": 3.33}, "largest_move_of_a_host_atom_angstrom": {"within 5 Å": 1.11, "beyond": 0.18}, "included_correction_for_periodic_images_eV": 0.0, "near_atoms_angstrom": {"N243": [-0.04, -0.17, -0.39], "H245": [-0.87, 0.41, -0.39], "H244": [-0.34, -1.03, 0.06], "As3": [1.24, 0.79, 0.72], "Al184": [0.46, -0.44, -2.28], "Ga11": [-0.43, 1.73, 2.22], "O208": [0.47, 1.47, -2.49], "O215": [-1.38, -0.64, -2.69], "O125": [2.33, -0.28, -2.08], "O196": [0.48, -2.29, -2.09], "Ga12": [2.21, -1.07, 2.01], "As6": [-2.24, -2.87, 0.28], "Al221": [2.38, 1.55, -2.34], "Al180": [-1.37, -2.64, -2.2], "Ga16": [-3.33, -1.09, 1.64], "As8": [-1.59, 3.57, 0.81], "Al173": [-0.78, 2.53, -3.05], "Al117": [-3.11, -0.53, -2.85], "O181": [0.59, -0.56, -4.22], "O150": [-2.48, 2.46, -2.52], "Ga9": [-0.73, -3.87, 1.86], "O116": [2.39, 3.3, -1.8], "As7": [-4.39, 0.92, 0.53], "As20": [3.71, 0.37, 3.39]}}], "hydrogen's_vibrations_in_r²SCAN": {"charge": "0", "stretches_with_only_that_bond's_atoms_moving_per_cm": [{"bond": "N243–H245", "length_angstrom": 1.018, "with_H": {"harmonic": 3450, "anharmonic_fundamental": 3294}, "with_D": {"harmonic": 2521, "anharmonic_fundamental": 2438}}]}, "higher_forms_with_the_passivant": {"charge 0": {"r²SCAN": [{"eV_higher": 1.78, "net_spin_moment_mu_B": 0, "new_bonds_angstrom": {"As3–N243": 2.0, "Ga11–N243": 2.0, "O125–Al217": 2.18, "N243–H244": 1.02, "N243–H245": 1.02}, "broken_bonds_angstrom": {"As3–Ga11": 3.19, "As3–Al184": 3.56, "Al180–O194": 2.69, "O215–Al223": 2.75}}]}}, "charges_tried_and_not_held_with_the_passivant": {"r²SCAN": {"+2": "a hole lay in the stack's own filled states, wholly or in part"}}, "run_times": ["r²SCAN relaxation in our DFT code, 7 runs (241 to 242 atoms): 146 to 2,433 s each on 16 vCPUs (AMD EPYC, Intel Xeon).", "search of the defect's forms with the learned potential PET-MAD, 3 runs (241 to 244 atoms): 136 to 427 s each on 16 vCPUs (AMD EPYC, Intel Xeon).", "r²SCAN single point with a search for lower states in our DFT code, 3 runs (241 to 242 atoms): 100 to 299 s each on 32 vCPUs (AMD EPYC, AMD EPYC 9755, Intel Xeon).", "r²SCAN rough single points on the proposed forms in our DFT code, 5 runs (241 to 244 atoms): 96 to 215 s each on 16 vCPUs (AMD EPYC, AMD EPYC 9755).", "r²SCAN relaxation in our DFT code, 16 runs (241 to 244 atoms): 14 to 39 s each on one H100.", "HSE06 relaxation in our DFT code (242 atoms): 32 s on one H200.", "HSE06 single point with a search for lower states in our DFT code (242 atoms): 48 s on one H200.", "HSE06 relaxation in our DFT code, 5 runs (241 atoms): 251 to 2,585 s each on 32 vCPUs (AMD EPYC, AMD EPYC 9755, Intel Xeon).", "HSE06 single point with a search for lower states in our DFT code, 5 runs (241 to 244 atoms): 46 to 53 s each on one H100.", "HISS single point with a search for lower states in our DFT code (241 atoms): 891 s on 32 vCPUs (AMD EPYC).", "HISS single point with a search for lower states in our DFT code (242 atoms): 74 s on one H200.", "HISS single point with a search for lower states in our DFT code, 4 runs (241 to 244 atoms): 62 to 63 s each on one H100.", "TASK single point with a search for lower states in our DFT code, 3 runs (241 to 242 atoms): 99 to 339 s each on 32 vCPUs (AMD EPYC, AMD EPYC 9755).", "relaxations with a learned potential, and not DFT, 5 runs (244 atoms): 7 to 21 s each on one shared H100.", "r²SCAN single point with a search for lower states in our DFT code, 3 runs (244 atoms): 15 to 31 s each on one H100.", "HSE06 relaxation in our DFT code, 3 runs (244 atoms): 23 to 49 s each on one H100.", "TASK single point with a search for lower states in our DFT code, 3 runs (244 atoms): 14 to 17 s each on one H100.", "r²SCAN displacements of hydrogen in our DFT code (244 atoms): 644 s on 16 vCPUs (AMD EPYC 9755)."]}